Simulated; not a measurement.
{"formula": "NbFe2Pt", "space_group": "P4/mmm", "property": "electric field gradients and quadrupole couplings", "method": {"name": "r²SCAN", "program": "dft", "known_error": "These runs use the DFT code's usual PAW data, as the ground state did."}, "notes": ["The gradients are for atoms at rest. Vzz is the tensor's principal value of largest size. A coupling is the size of eQVzz/h, for the isotope's tabulated quadrupole moment Q (Stone, IAEA, INDC(NDS)-0833, 2021).", "Spin–orbit coupling is left out, which can move the gradients at and beside Pt. In our tests it moved some heavy elements' by next to nothing, and Bi's in Bi₂Se₃ by over half.", "We haven't compared a gradient at Pt with measurement, so the known error doesn't cover it.", "The gradients are those of the magnetic state, whose order, uneven filling of the orbitals or slight distortion can give a site a gradient or an asymmetry that the structure's symmetry forbids. Where it makes a site's atoms differ, the largest is given. An NQR line leaves out the hyperfine field of that order, which would split it.", "The remaining notes are on the crystal's structure and ground state.", "r²SCAN puts the magnetic metals Cr, Fe and Co too low in energy beside many of their compounds, so one that has been made can seem unstable, most of all where that element is among its competing phases.", "r²SCAN can give a metal moments that are too large, or that the real one lacks, and can choose the wrong order."], "caution": "Some of these results are doubtful; see the notes after them.", "values": {"sites": {"Nb": {"Vzz_1e21_V_per_m2": 1.5, "asymmetry": 0.0, "isotope": "93Nb", "quadrupole_coupling_size_MHz": 11.6, "highest_NQR_line_MHz": 1.93}, "Fe": {"Vzz_1e21_V_per_m2": -2.49, "asymmetry": 0.82}, "Pt": {"Vzz_1e21_V_per_m2": -4.04, "asymmetry": 0.0, "Vzz_axis": "along c"}}}, "structure": {"cell": {"a": 3.853, "c": 3.734}, "sites": [["Nb", "1a", 0, 0, 0], ["Fe", "2e", 0, 0.5, 0.5], ["Pt", "1c", 0.5, 0.5, 0]], "relaxed_in": "r²SCAN", "starting_structure": "a calculated one from the Alexandria database"}, "ground_state": {"method": "r²SCAN", "program": "dft", "energy_above_hull_meV_per_atom": 159, "magnetic_order": "ferrimagnetic"}, "notes_on_the_results": {"notes": ["By Löwdin's projections in the DFT code, Pt's d orbitals hold 8.91 electrons, and dxy + dx²−y² − (dxz + dyz)/2 − dz² is −0.06, with z along the axis of Vzz. These counts move charge from anions to cations, so they compare only between sites with like neighbours, and to about 0.03 electron. A positive imbalance makes Vzz more positive, but uneven p orbitals, which aren't counted, often outweigh it.", "The gradient at Pt is what is left of large parts that cancel.", "At Nb and Fe, a coarser mesh of k-points may change the gradient by up to a quarter, or by 0.04 × 10²¹ V/m² where it is small.", "Where the asymmetry is near 1, Vzz's sign and axis say little."]}, "run_times": {"this_property": ["r²SCAN single point with electric field gradients (4 atoms, 17,640 k-points, spin-polarised): 8.4 min on 16 vCPUs (Intel Xeon).", "r²SCAN single point with electric field gradients on a coarser k-mesh as a check (4 atoms, 6,750 k-points, spin-polarised): 94 s on 4 vCPUs (Intel Xeon).", "r²SCAN single point (4 atoms, 3,920 k-points, spin-polarised): 2.5 min on 4 vCPUs (Intel Xeon).", "Together these used 2.5 vCPU-hours."]}}